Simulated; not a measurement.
{"formula": "Ba4CrAs4", "space_group": "P4_2/nmc", "property": "refractive index and optical absorption", "method": {"name": "r²SCAN+rVV10 by independent particles, moved to HSE06's gap, without excitons, local fields, phonons or spin–orbit coupling", "program": "dft", "known_error": "We have no test on magnets, and in our tests on 54 other crystals with direct gaps over 1.2 eV, it missed the refractive index measured below the gap by 3% on average."}, "notes": ["In a magnet one shift for all transitions is crude, and those within an ion's own shell, which colour many such crystals, are missing.", "HSE06 can open a false gap in a magnetic chalcogenide, pnictide or intermetallic compound of V, Cr, Fe, Co or Ni that is really a metal, or make a real gap far too wide: in one of our tests three times the measured one.", "The onsets share the error of HSE06's gap. In our tests on 44 magnetic insulators of 3d metals, HSE06 missed the measured gap, mostly an edge of absorption, by 0.7 eV on average, and was usually too wide.", "The remaining notes are on the crystal's structure and ground state.", "r²SCAN puts the magnetic metals Cr, Fe and Co too low in energy beside many of their compounds, so one that has been made can seem unstable, most of all where that element is among its competing phases.", "Without a U, the gap in r²SCAN+rVV10 of a compound with moments on an open d shell can be several times too narrow.", "r²SCAN+rVV10 can choose the wrong magnetic order, or give one to a crystal that really has none."], "caution": "Some of these results are doubtful; see the notes after them.", "structure": {"origin_choice": 2, "cell": {"a": 9.34, "c": 6.871}, "sites": [["Ba", "8g", 0.25, 0.0233, 0.5772], ["Cr", "2a", 0.75, 0.25, 0.75], ["As", "8g", 0.25, 0.5321, 0.0592]], "relaxed_in": "r²SCAN+rVV10", "starting_structure": "a calculated one from the Alexandria database"}, "values": {"refractive_index_at_long_wavelengths": 3.21, "electronic_permittivity": 10.3, "refractive_index_at_589_nm": 3.16, "refractive_index_at_589_nm_by_polarisation": {"across c": 3.04, "along c": 3.39}, "birefringence_at_long_wavelengths": 0.213, "birefringence_at_589_nm": 0.383, "abbe_number": null, "onset_of_direct_absorption_at_1_per_μm_eV": 0.85, "onset_above_band_gap_eV": 0.25, "onset_of_direct_absorption_at_10_per_μm_eV": 1.17, "direct_absorption_at_589_nm_per_μm": 18, "efficiency_of_an_ideal_solar_cell_0.5_μm_thick_by_direct_absorption_percent": 15.7}, "ground_state": {"method": "r²SCAN+rVV10", "program": "dft", "energy_above_hull_meV_per_atom": 75, "magnetic_order": "antiferromagnetic"}, "notes_on_the_results": {"notes": ["Every transition is moved up by 0.37 eV, which makes the least direct gap 0.85 eV, as in HSE06. The band gap in HSE06 is 0.60 eV, and without phonons nothing is absorbed between the two.", "The transition across r²SCAN+rVV10's least direct gap is weak: its Kane energy 2|p|²/m is 0.13 eV, as a mean over polarisations (0.20 across c and 0.00 along c). Several states lie at each end, and the Kane energy is summed over those at one end. The first transition at that point whose mean Kane energy is 1 eV or more lies 1.50 eV higher.", "Some polarisation reaches 1 per μm at 0.85 eV, and at 1.00 eV all of them do, a spread of 0.15 eV. By axis, it is first reached at 0.85 eV across c and 1.00 eV along c.", "Up to 8 eV, the mean ε₂, smoothed by 0.1 eV, has peaks of 6.0 at 1.5 eV, 7.8 at 2.6 eV, 7.8 at 4.0 eV and 7.6 at 5.3 eV.", "Light of 589 nm lies above the direct gap, so the index there is the real part of a complex one, which we haven't tested and which can change fast with the wavelength. The mean index doesn't rise from 656 nm to 486, where it is 3.10 and 3.08, so it has no Abbe number.", "Sunlight (AM1.5G) offers 62.3 mA/cm² above the band gap of 0.60 eV, of which a film 500 nm thick on a mirror, with no reflection at its front, absorbs 52.2 by direct transitions. With only the radiative loss of a perfect absorber with that gap, a film's efficiency would be 15.7%.", "The order of its spins splits polarisations that the given structure makes alike, so the spread of the onsets is unsure, and the birefringence may owe something to that order."]}, "run_times": {"this_property": ["HSE06 single point with band energies (36 atoms, 4 k-points, bands at 5 k-points, spin-polarised): 1.7 min on 32 vCPUs (Intel Xeon).", "HSE06 single point (36 atoms, 4 k-points, spin-polarised): 40 s on 32 vCPUs (Intel Xeon).", "r²SCAN+rVV10 single point with independent-particle optics (36 atoms, 36 k-points, 18-point k-mesh for the optics, 533 bands, k·p interpolation between the k-points, spin-polarised): 8.7 min on 16 vCPUs (Intel Xeon).", "r²SCAN+rVV10 single point with independent-particle optics (36 atoms, 36 k-points, 1 k-point for the optics, 147 empty bands, spin-polarised): 4.3 min on 16 vCPUs (Intel Xeon).", "Together these used 4.8 vCPU-hours."]}}